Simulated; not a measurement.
{"formula": "C20H10Cl2N2O2", "space_group": "P-1", "property": "refractive index and optical absorption", "method": {"name": "r²SCAN+rVV10 by independent particles, moved to HSE06's gap, without excitons, local fields, phonons or spin–orbit coupling", "program": "dft", "known_error": "In our tests on three crystals of molecules or rare-gas atoms the refractive index was 6 to 9% too high, partly because their relaxed cells are denser than the measured ones."}, "notes": ["Local fields, which are strong in a molecule or a molecular ion, would lower the index most along its bonds, and can halve the birefringence, though they hardly changed a carbonate's.", "The onsets rest on HSE06's gap, which is too narrow in such crystals, and leave out excitons, which lower a real edge and so take back much of that error, or reverse it. In our two tests, that gap lay 0.3 and 0.4 eV above the measured edge of absorption.", "Coordinates of k are in the reciprocal axes of the conventional cell."], "caution": "The crystal's structure or ground state is in some doubt; see the notes after the results.", "values": {"refractive_index_at_long_wavelengths": 2.1, "electronic_permittivity": 4.42, "refractive_index_at_589_nm": 2.54, "refractive_index_at_589_nm_by_polarisation": {"at 29° from a": 1.61, "at 20° from c": 2.71, "at 37° from b": 3.05}, "birefringence_at_long_wavelengths": 0.875, "birefringence_at_589_nm": 1.44, "abbe_number": null, "onset_of_direct_absorption_at_1_per_μm_eV": 2.18, "onset_above_band_gap_eV": 0.14, "onset_of_direct_absorption_at_10_per_μm_eV": 2.22, "direct_absorption_at_589_nm_per_μm": 0, "efficiency_of_an_ideal_solar_cell_0.5_μm_thick_by_direct_absorption_percent": 12.8}, "structure": {"cell": {"a": 3.732, "b": 5.75, "c": 16.685, "alpha": 84.47, "beta": 83.89, "gamma": 90.22}, "sites": [["C", "2i", 0.0182, 0.4104, 0.2245], ["C", "2i", 0.0617, 0.3178, 0.3039], ["C", "2i", 0.0581, 0.5663, 0.6303], ["C", "2i", 0.0717, 0.3959, 0.076], ["C", "2i", 0.1071, 0.3868, 0.9307], ["C", "2i", 0.1529, 0.2896, 0.1553], ["C", "2i", 0.1554, 0.3726, 0.7871], ["C", "2i", 0.1739, 0.2861, 0.0068], ["C", "2i", 0.2212, 0.3488, 0.6442], ["C", "2i", 0.2704, 0.25, 0.7204], ["H", "2i", 0.0257, 0.6383, 0.5692], ["H", "2i", 0.1922, 0.1508, 0.3126], ["H", "2i", 0.3094, 0.1203, 0.0134], ["H", "2i", 0.3505, 0.1259, 0.8674], ["H", "2i", 0.4003, 0.0835, 0.7305], ["O", "2i", 0.3312, 0.1075, 0.1621], ["N", "2i", 0.2135, 0.2793, 0.8627], ["Cl", "2i", 0.3731, 0.2, 0.5618]], "relaxed_in": "r²SCAN+rVV10", "starting_structure": "a measured one from the Crystallography Open Database"}, "ground_state": {"method": "r²SCAN+rVV10", "program": "dft", "energy_above_hull_meV_per_atom": 244, "magnetic_order": "none"}, "notes_on_the_results": {"notes": ["Every transition is moved up by 0.56 eV, which makes the least direct gap 2.18 eV, as in HSE06. The band gap in HSE06 is 2.04 eV, and without phonons nothing is absorbed between the two.", "The transition across r²SCAN+rVV10's least direct gap, at the zone-boundary point k = (0.5, −0.5, 0), is weak: its Kane energy 2|p|²/m is 0.26 eV, as a mean over polarisations. The first transition at that point whose mean Kane energy is 1 eV or more lies 1.87 eV higher. But absorption is strong just above that gap, so the transition across the least direct gap doesn't describe the edge.", "Some polarisation reaches 1 per μm at 2.18 eV, and each has done so by 3.16 eV. But they don't all reach it at once until 3.42 eV.", "Up to 9 eV, the mean ε₂, smoothed by 0.1 eV, has peaks of 2.8 at 2.4 eV, 9.7 at 4.0 eV, 2.3 at 4.9 eV and 2.4 at 5.8 eV.", "The mean index doesn't rise from 656 nm to 486, where it is 2.32 and 1.86, so it has no Abbe number.", "Sunlight (AM1.5G) offers 13.8 mA/cm² above the band gap of 2.04 eV, of which a film 500 nm thick on a mirror, with no reflection at its front, absorbs 8.1 by direct transitions. With only the radiative loss of a perfect absorber with that gap, a film's efficiency would be 12.8%.", "The remaining notes are on the crystal's structure and ground state.", "In our tests on crystals of molecules, so narrow a gap in r²SCAN+rVV10 was typically 25 to 40% narrower than HSE06's, which may itself be too narrow."]}, "run_times": {"this_property": ["HSE06 single point with band energies (36 atoms, 60 k-points, bands at 7 k-points): 87 s on 32 vCPUs (Intel Xeon).", "r²SCAN+rVV10 single point with independent-particle optics (36 atoms, 56 k-points, 28-point k-mesh for the optics, 150 bands, k·p interpolation between the k-points): 19 s on 16 vCPUs (AMD EPYC).", "r²SCAN+rVV10 single point with independent-particle optics (36 atoms, 56 k-points, 1 k-point for the optics, 47 empty bands): 15 s on 16 vCPUs (AMD EPYC).", "Together these used 55 vCPU-minutes."]}}